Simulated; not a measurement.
{"formula": "GaTaO4", "space_group": "C2/m", "property": "spin–orbit splittings at the band edges", "method": {"name": "r²SCAN with spin–orbit coupling", "program": "dft", "known_error": "In our tests on 11 semiconductors with no atom heavier than tellurium, r²SCAN's split-off energies were typically 5% under the measured ones (in Carrier and Wei, arXiv:cond-mat/0403409), while its gaps are usually too narrow, and its spin splittings have had only one test against measurement (Sakano et al., arXiv:1205.3005)."}, "notes": ["The bands, and so the gap, were made self-consistent with spin–orbit coupling, with no atom moved.", "The crystal has an inversion, which with time reversal keeps every level twofold, so no band's spins are split.", "Coordinates of k are in the reciprocal axes of the conventional cell.", "The remaining notes are on the crystal's structure and ground state.", "In a wide-gap oxide of Ti, V, Nb, Ta, Mo or W, the gap in r²SCAN is typically 0 to 15% below the measured edge of absorption, by our tests."], "caution": "The crystal's structure or ground state is in some doubt; see the notes after the results.", "values": {"r²SCAN_gap_without_the_coupling_eV": 4.27, "r²SCAN_gap_with_the_coupling_eV": 4.26, "valence_top_at": "near k = (1, 0.17, −0.5)", "conduction_bottom_at": "zone-boundary point k = (0, 0, 0.5)", "valence_spin_splitting_meV": 0, "valence_spin_splitting_coefficient_α_eV_Å": 0, "conduction_spin_splitting_meV": 0, "conduction_spin_splitting_coefficient_α_eV_Å": 0}, "measured": ["Measured on GaTaO4 (P2/c): band gap 4.61 eV (powder, diffuse reflectance)."], "structure": {"cell": {"a": 12.487, "b": 3.753, "c": 6.683, "beta": 106.94}, "sites": [["Ga", "4i", 0.0938, 0, 0.1951], ["Ta", "4i", 0.1911, 0, 0.769], ["O", "4i", 0.0647, 0, 0.8818], ["O", "4i", 0.1259, 0, 0.4925], ["O", "4i", 0.2722, 0, 0.1543], ["O", "4i", 0.3556, 0, 0.7932]], "relaxed_in": "r²SCAN", "starting_structure": "a calculated one from the Alexandria database"}, "ground_state": {"method": "r²SCAN", "program": "dft", "energy_above_hull_meV_per_atom": 58, "magnetic_order": "none"}, "notes_on_the_results": {"notes": ["Without the coupling, neither edge is a threefold level that lies clear of the other bands, so no split-off energy is given.", "The remaining notes are on the crystal's structure and ground state.", "The crystal lies 58 meV per atom above another structure of this formula, one built by analogy with a form of InTaO₄, in space group P2/c."]}, "run_times": {"this_property": ["r²SCAN+SOC single point with band energies (12 atoms, 72 k-points, with a search for the band edges over many further k-points): 10 s on 16 vCPUs (AMD EPYC)."]}}